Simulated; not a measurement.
{"molecule": "TiH(vinyl)3", "what": "How hydridotrivinyltitanium ionises, takes up an electron and breaks into ions, in the gas", "formula": "C6H10Ti", "ligands": {"vinyl": "vinyl"}, "about": "Each species is calculated as one molecule in vacuum, in its lowest form found. Molecules are chosen to fill series, and some have never been made.", "note": "TiH(vinyl)3 has 3 further Ti–C contacts at a bonding distance (2.35 Å) and 3 further Ti–H contacts at a bonding distance (2.07 Å).", "series": ["The ions of MH(vinyl)3, in the gas", "The ions of TiHX3, in the gas", "The ions of TiH₄₋ₙ(vinyl)ₙ, in the gas", "Ions by the loss of H from MH(vinyl)3, in the gas", "Ions by the loss of H from TiHX3, in the gas", "Ions by the loss of vinyl from MH(vinyl)3, in the gas", "Ions by the loss of X from TiHX3, in the gas"], "method": {"program": "PySCF 2.15.1, with density fitting. Our own code converges most of its orbitals, by direct minimisation, moves the atoms, and does some of its sums in a faster order.", "structures": "Relaxed in ωB97X-D3(BJ) and def2-TZVP (def2-SVP on C and H past 12 atoms), with core potentials beyond Kr, and with diffuse s and p functions for an anion. Differences of its forces gave the harmonic vibrations. Hirshfeld's charges and spins rest on spherical, spin-restricted Hartree–Fock atoms in their ground configurations, with fractional fillings.", "search": "A neutral's shapes, conformers and spins were searched with the learned potential OrbMol-v2, and then with DFT. Each ion was relaxed in its likely spins, first in def2-SVP, from the neutral's structure, from forms that the potential proposed and, with up to 8 atoms, from stretched and bent ones. It's the lowest form that any start reached, even if its bonds changed. Other isomers weren't searched for, and may lie lower.", "energies": "Differences of single points on those structures, with all electrons and scalar relativity (X2C), in x2c-TZVPPall with diffuse s, p and d functions (on H, x2c-TZVPall with a diffuse s). Each electronic state is the lowest found in ωB97X-D3(BJ), and the other methods start from it. Open shells are unrestricted, and so is a singlet where that was found to lower it. The main method is ωB97M-V, whose VV10 term is added after convergence, and B2GP-PLYP is a double hybrid. Each species has the spin that is lowest in ωB97M-V, unless all three other functionals put another lower. PBE0, and r²SCAN more so, tend to spread a hole or an extra electron too widely, which makes such ions too stable. An anion counts only if it holds its electron, in ωB97M-V and at its own structure, since the energy of one that doesn't depends on the basis.", "CCSD(T)": "On BHandHLYP's determinant of the same state, in x2c-QZVPPall with diffuse s to f functions (on H, x2c-TZVPPall with diffuse s and p). The empty orbitals are cut to the natural ones with fillings over about 10⁻⁴, and MP2 adds the rest. The valence is correlated, with the outer core of groups 1 to 12 and the filled d shell of groups 13 and 14. It isn't extrapolated to a complete basis.", "shared_terms": "Every method's value includes the same spin–orbit shift, from two-component X2C with Boettger's screening, in a split-valence basis, with 30% exact and 70% non-collinear Slater exchange, whose spin part is scaled where a transition metal's spin would otherwise change. In tests that scaling itself lowered a state by up to 0.14 eV (2% of an ionisation energy), and which states had it isn't recorded. The shift can also miss much of a degenerate level's lowering, which matters most in small radicals of heavy metals. Adiabatic values and thresholds are for 0 K, with the same unscaled zero-point energies. Vertical ones have none. An affinity is positive where the anion lies below the neutral.", "neutrals_whose_search_was_refined_in_PBE0-D3(BJ)_in_dft": ["TiH(vinyl)3", "Ti(vinyl)3", "C2H3"]}, "checks_against_measurements": ["On 24 measured vertical ionisation energies of transition metals' compounds (d⁰ and d¹⁰ halides and oxides, metallocenes and two carbonyls), ωB97M-V is off by a mean of 0.22 eV (2.3%), which passes the limit of 5% that was set beforehand, as do its trends. It had no case like this one, so this counts as unchecked.", "On 23 measured adiabatic ionisation energies of transition metals' compounds (small oxides, carbonyls, Cp compounds and three monofluorides), ωB97M-V is off by a mean of 0.22 eV (2.9%), which passes the limit of 5% that was set beforehand, as do its trends. It had no case like this one, so this counts as unchecked.", "On 36 measured adiabatic electron affinities of transition metals' compounds (mostly oxides and carbonyls, with only two halides), ωB97M-V is off by a mean of 0.20 eV (9.8%), which passes the limit of 12% that was set beforehand, as do its trends. It had no case like this one, so this counts as unchecked.", "On 14 measured vertical detachment energies (two thirds of them of metal halides' closed-shell anions), ωB97M-V is off by a mean of 0.13 eV (2.7%), but that is too few to judge. It gave no value for 1 more. Its mean signed error is -2.0%, and its largest is 0.22 eV. Its differences between related molecules are 17% off, and 5 of the 5 that are clearly not zero have the right sign. The other methods' mean errors are PBE0-D3(BJ) 11.1% on 14, r²SCAN-D4 15.0% on 14, B2GP-PLYP-D3(BJ) 5.4% on 14, CCSD(T) 1.2% on 14.", "On 16 measured thresholds of dissociative ionisation (of halomethanes, three hydrides and three carbonyls), ωB97M-V is off by a mean of 0.25 eV (2.1%), which passes the limit of 3% that was set beforehand, as do its trends. It had no case like this one, so this counts as unchecked.", "Vertical affinities and the other thresholds have no check of their own."], "check_of_the_search": "120 of these molecules, of up to 25 atoms, were drawn at random and calculated again from other starts, with twice the search. Of 63 main-group ones, 59 kept their ionisation energies and adiabatic affinity within 0.05 eV (about 0.5% of an ionisation energy), and in 1 a value changed by over 0.2 eV or only one search found the ion. Of 57 with a transition metal, 54 kept their ionisation energies and adiabatic affinity within 0.05 eV (about 0.5% of an ionisation energy), and in none a value changed by over 0.2 eV or only one search found the ion.", "check_in_a_second_code": "Psi4 1.11 repeated ωB97M-V's single points for 56 small molecules drawn at random, from its own first guess and with no search for the electronic state. Of 99 adiabatic ionisation energies and affinities, 88 agree within 0.02 eV (about 0.2% of an ionisation energy, or 1% of an affinity), and 9 differ by over 0.1 eV. In 8 of those Psi4's total energies are the higher, as they would be if it stopped in a higher state. The median difference is 0.3 meV. ", "doubts": ["Some of these results are doubtful; see the notes after them."], "ionisation": {"vertical_ionisation_energy": {"eV": {"ωB97M-V": 9.22, "PBE0-D3(BJ)": 9.01, "r²SCAN-D4": 8.77, "B2GP-PLYP-D3(BJ)": 9.08, "CCSD(T)": 9.21}, "agreement": "They agree on its sign, and span 0.45 eV (5% of ωB97M-V's).", "of_which_eV": {"spin–orbit": 0.0}}, "adiabatic_ionisation_energy": {"the_ion_is": "rearranged", "eV": {"ωB97M-V": 5.57, "PBE0-D3(BJ)": 5.58, "r²SCAN-D4": 5.68, "B2GP-PLYP-D3(BJ)": 5.83, "CCSD(T)": 5.9}, "agreement": "They agree on its sign, and span 0.33 eV (6% of ωB97M-V's).", "of_which_eV": {"zero-point": 0.13, "spin–orbit": 0.0}}, "the_ion's_relaxation_from_the_neutral's_structure_in_ωB97M-V_eV": -3.78, "the_orbital_that_is_emptied_in_ωB97M-V": {"percent_on": {"H 1s": 52, "Ti 3d": 24, "C 2p": 15, "Ti 4s": 6}, "rms_radius_Å": 1.8, "without_that_electron_it_is_a": "doublet"}, "notes": ["TiH(vinyl)3⁺ has 2 stretched or broken Ti–H bonds (2.78, 2.80 Å) and 1 new C–H contact at a bonding distance (1.10 Å).", "A spectrum is unlikely to show the adiabatic value, since that form is so unlike the neutral, and a barrier may lie between them."]}, "attachment": {"adiabatic_electron_affinity": {"the_ion_is": "rearranged", "eV": {"ωB97M-V": 1.21, "PBE0-D3(BJ)": 1.02, "r²SCAN-D4": 0.89, "B2GP-PLYP-D3(BJ)": 0.83, "CCSD(T)": 0.95}, "agreement": "They agree on its sign, and span 0.38 eV (31% of ωB97M-V's).", "of_which_eV": {"zero-point": 0.15, "spin–orbit": 0.0}}, "anion's_vertical_detachment_energy": {"the_ion_is": "rearranged", "eV": {"ωB97M-V": 1.8, "PBE0-D3(BJ)": 1.65, "r²SCAN-D4": 1.47, "B2GP-PLYP-D3(BJ)": 1.46, "CCSD(T)": 1.59}, "agreement": "They agree on its sign, and span 0.34 eV (19% of ωB97M-V's).", "of_which_eV": {"spin–orbit": 0.0}}, "the_extra_electron's_orbital_in_the_relaxed_anion_in_ωB97M-V": {"percent_on": {"Ti 3d": 86, "C 2p": 11}, "rms_radius_Å": 1.4, "without_that_electron_it_is_a": "singlet"}, "notes": ["At the neutral's structure, TiH(vinyl)3⁻ isn't bound in these calculations, so no vertical affinity is given.", "TiH(vinyl)3⁻ has 3 stretched or broken Ti–H bonds (3.14, 3.25, 3.31 Å).", "A spectrum is unlikely to show the adiabatic value, since that form is so unlike the neutral, and a barrier may lie between them."]}, "breaking": {"a_threshold_is": "The least energy that an electron has to bring, for two parts at rest in their lowest forms. An ion can appear later than that, since no barrier or rate of breaking is calculated, and attachment happens only at the molecule's resonances, which aren't calculated either. A negative threshold means that the step gives out energy. To break a bond into neutrals or an ion pair, an electron usually has to excite the molecule first, which can take several eV more than the energy given. Only the breaks that are listed were calculated, and another, such as one within a ligand or the loss of H2 or HX, may need less.", "breaks": [{"parts": [{"species": "Ti(vinyl)3", "name": "trivinyltitanium", "spins": {"Ti(vinyl)3": "doublet", "Ti(vinyl)3⁺": "singlet", "Ti(vinyl)3⁻": "triplet"}, "in_ωB97M-V_eV": {"adiabatic ionisation energy": 6.24, "adiabatic electron affinity, to Ti(vinyl)3⁻ (rearranged)": 0.6}, "notes": ["Ti(vinyl)3 has 3 further Ti–C contacts at a bonding distance (2.35, 2.39, 2.43 Å) and 3 further Ti–H contacts at a bonding distance (2.05, 2.13, 2.17 Å).", "Ti(vinyl)3⁻ has 2 stretched or broken Ti–H bonds (3.19, 3.50 Å)."]}, {"species": "H", "name": "hydrogen atom", "spins": {"H": "doublet", "H⁺": "singlet", "H⁻": "singlet"}, "in_ωB97M-V_eV": {"adiabatic ionisation energy": 13.45, "adiabatic electron affinity": 0.76}}], "thresholds": [{"bond dissociation energy at 0 K": "TiH(vinyl)3 → Ti(vinyl)3 + H", "eV": {"ωB97M-V": 2.35, "PBE0-D3(BJ)": 2.39, "r²SCAN-D4": 2.53, "B2GP-PLYP-D3(BJ)": 2.6, "CCSD(T)": 2.6}, "agreement": "They agree on its sign, and span 0.25 eV (11% of ωB97M-V's).", "of_which_eV": {"zero-point": -0.22, "spin–orbit": 0.0}}, {"dissociative ionisation": "e⁻ + TiH(vinyl)3 → Ti(vinyl)3⁺ + H + 2 e⁻", "eV": {"ωB97M-V": 8.59, "PBE0-D3(BJ)": 8.55, "r²SCAN-D4": 8.56, "B2GP-PLYP-D3(BJ)": 8.55, "CCSD(T)": 8.69}, "agreement": "They agree on its sign, and span 0.14 eV (2% of ωB97M-V's).", "of_which_eV": {"zero-point": -0.21, "spin–orbit": 0.0}, "dissociation_energy_of_TiH(vinyl)3⁺_into_these_in_ωB97M-V_eV": 3.02}, {"dissociative ionisation": "e⁻ + TiH(vinyl)3 → Ti(vinyl)3 + H⁺ + 2 e⁻", "eV": {"ωB97M-V": 15.8, "PBE0-D3(BJ)": 16.02, "r²SCAN-D4": 16.14, "B2GP-PLYP-D3(BJ)": 16.18, "CCSD(T)": 16.2}, "agreement": "They agree on its sign, and span 0.40 eV (3% of ωB97M-V's).", "of_which_eV": {"zero-point": -0.22, "spin–orbit": 0.0}, "dissociation_energy_of_TiH(vinyl)3⁺_into_these_in_ωB97M-V_eV": 10.23}, {"dissociative attachment": "e⁻ + TiH(vinyl)3 → Ti(vinyl)3⁻ (rearranged) + H", "eV": {"ωB97M-V": 1.75, "PBE0-D3(BJ)": 1.82, "r²SCAN-D4": 2.05, "B2GP-PLYP-D3(BJ)": 2.1, "CCSD(T)": 2.15}, "agreement": "They agree on its sign, and span 0.40 eV (23% of ωB97M-V's).", "of_which_eV": {"zero-point": -0.31, "spin–orbit": 0.0}, "dissociation_energy_of_TiH(vinyl)3⁻_into_these_in_ωB97M-V_eV": 2.96}, {"dissociative attachment": "e⁻ + TiH(vinyl)3 → Ti(vinyl)3 + H⁻", "eV": {"ωB97M-V": 1.59, "PBE0-D3(BJ)": 1.8, "r²SCAN-D4": 1.85, "B2GP-PLYP-D3(BJ)": 2.09, "CCSD(T)": 1.88}, "agreement": "They agree on its sign, and span 0.50 eV (31% of ωB97M-V's).", "of_which_eV": {"zero-point": -0.22, "spin–orbit": 0.0}, "dissociation_energy_of_TiH(vinyl)3⁻_into_these_in_ωB97M-V_eV": 2.79}, {"ion pair": "e⁻ + TiH(vinyl)3 → Ti(vinyl)3⁺ + H⁻ + e⁻", "eV": {"ωB97M-V": 7.83, "PBE0-D3(BJ)": 7.97, "r²SCAN-D4": 7.88, "B2GP-PLYP-D3(BJ)": 8.04, "CCSD(T)": 7.97}, "agreement": "They agree on its sign, and span 0.21 eV (3% of ωB97M-V's).", "of_which_eV": {"zero-point": -0.21, "spin–orbit": 0.0}}]}, {"parts": [{"species": "TiH(vinyl)2", "name": "hydridodivinyltitanium", "spins": {"TiH(vinyl)2": "doublet", "TiH(vinyl)2⁺": "singlet", "TiH(vinyl)2⁻": "triplet"}, "in_ωB97M-V_eV": {"adiabatic ionisation energy": 6.91, "adiabatic electron affinity, to TiH(vinyl)2⁻ (rearranged)": 0.64}, "notes": ["TiH(vinyl)2 has 2 further Ti–C contacts at a bonding distance (2.34 Å) and 2 further Ti–H contacts at a bonding distance (2.06 Å).", "TiH(vinyl)2⁻ has 1 stretched or broken Ti–H bond (2.99 Å).", "In the search's def2-SVP, the lowest form with the neutral's bonds is a singlet 0.3 eV higher, which may not be a minimum."]}, {"species": "C2H3", "name": "vinyl radical", "spins": {"C2H3": "doublet", "C2H3⁺": "singlet", "C2H3⁻": "singlet"}, "in_ωB97M-V_eV": {"adiabatic ionisation energy": 8.45, "adiabatic electron affinity": 0.7}}], "thresholds": [{"bond dissociation energy at 0 K": "TiH(vinyl)3 → TiH(vinyl)2 + C2H3", "eV": {"ωB97M-V": 2.62, "PBE0-D3(BJ)": 2.73, "r²SCAN-D4": 2.77, "B2GP-PLYP-D3(BJ)": 2.98, "CCSD(T)": 2.97}, "agreement": "They agree on its sign, and span 0.36 eV (14% of ωB97M-V's).", "of_which_eV": {"zero-point": -0.18, "spin–orbit": 0.0}}, {"dissociative ionisation": "e⁻ + TiH(vinyl)3 → TiH(vinyl)2⁺ + C2H3 + 2 e⁻", "eV": {"ωB97M-V": 9.54, "PBE0-D3(BJ)": 9.55, "r²SCAN-D4": 9.47, "B2GP-PLYP-D3(BJ)": 9.64, "CCSD(T)": 9.74}, "agreement": "They agree on its sign, and span 0.27 eV (3% of ωB97M-V's).", "of_which_eV": {"zero-point": -0.14, "spin–orbit": 0.0}, "dissociation_energy_of_TiH(vinyl)3⁺_into_these_in_ωB97M-V_eV": 3.97}, {"dissociative ionisation": "e⁻ + TiH(vinyl)3 → TiH(vinyl)2 + C2H3⁺ + 2 e⁻", "eV": {"ωB97M-V": 11.08, "PBE0-D3(BJ)": 11.43, "r²SCAN-D4": 11.53, "B2GP-PLYP-D3(BJ)": 11.55, "CCSD(T)": 11.6}, "agreement": "They agree on its sign, and span 0.52 eV (5% of ωB97M-V's).", "of_which_eV": {"zero-point": -0.23, "spin–orbit": 0.0}, "dissociation_energy_of_TiH(vinyl)3⁺_into_these_in_ωB97M-V_eV": 5.51}, {"dissociative attachment": "e⁻ + TiH(vinyl)3 → TiH(vinyl)2⁻ (rearranged) + C2H3", "eV": {"ωB97M-V": 1.99, "PBE0-D3(BJ)": 2.14, "r²SCAN-D4": 2.24, "B2GP-PLYP-D3(BJ)": 2.47, "CCSD(T)": 2.48}, "agreement": "They agree on its sign, and span 0.49 eV (25% of ωB97M-V's).", "of_which_eV": {"zero-point": -0.28, "spin–orbit": 0.0}, "dissociation_energy_of_TiH(vinyl)3⁻_into_these_in_ωB97M-V_eV": 3.2}, {"dissociative attachment": "e⁻ + TiH(vinyl)3 → TiH(vinyl)2 + C2H3⁻", "eV": {"ωB97M-V": 1.92, "PBE0-D3(BJ)": 2.21, "r²SCAN-D4": 2.31, "B2GP-PLYP-D3(BJ)": 2.37, "CCSD(T)": 2.31}, "agreement": "They agree on its sign, and span 0.45 eV (23% of ωB97M-V's).", "of_which_eV": {"zero-point": -0.21, "spin–orbit": 0.0}, "dissociation_energy_of_TiH(vinyl)3⁻_into_these_in_ωB97M-V_eV": 3.13}, {"ion pair": "e⁻ + TiH(vinyl)3 → TiH(vinyl)2⁺ + C2H3⁻ + e⁻", "eV": {"ωB97M-V": 8.84, "PBE0-D3(BJ)": 9.03, "r²SCAN-D4": 9.01, "B2GP-PLYP-D3(BJ)": 9.04, "CCSD(T)": 9.07}, "agreement": "They agree on its sign, and span 0.23 eV (3% of ωB97M-V's).", "of_which_eV": {"zero-point": -0.16, "spin–orbit": 0.0}}]}], "notes": ["In ωB97M-V the lowest dissociative ionisation here is e⁻ + TiH(vinyl)3 → Ti(vinyl)3⁺ + H + 2 e⁻, at 8.59 eV. It's the lowest in the other methods too.", "In ωB97M-V the lowest dissociative attachment here is e⁻ + TiH(vinyl)3 → Ti(vinyl)3 + H⁻, at 1.59 eV. It's the lowest in the other methods too."]}, "structures": [{"species": "TiH(vinyl)3", "spin": "singlet", "in_ωB97X-D3(BJ)": {"parts": [{"part": "Ti", "count": 1, "Hirshfeld_charge_e": 0.34}, {"part": "H", "count": 1, "distances_Å": {"Ti–H": 1.75}, "Hirshfeld_charge_e": -0.17}, {"part": "vinyl", "count": 3, "distances_Å": {"Ti–C": 2.011}, "Hirshfeld_charge_e": -0.06}], "angles_degrees": {"C–Ti–C": [95], "C–Ti–H": [121]}, "zero_point_energy_eV": 3.578, "atoms_Å": "Ti 0.000 0.000 0.000; H 1.045 -0.613 1.264; C 1.724 1.516 -0.521; C 0.579 1.504 -1.203; H 2.601 2.160 -0.653; H 1.881 0.787 0.328; H 0.334 2.165 -2.036; C 0.034 -2.170 -0.911; C -0.651 -1.184 -1.489; H 0.615 -1.971 0.038; H 0.136 -3.217 -1.222; H -1.241 -1.278 -2.403; C -1.544 0.523 1.699; C -1.805 0.782 0.417; H -0.563 0.043 1.987; H -2.165 0.711 2.583; H -2.721 1.243 0.041"}}, {"species": "TiH(vinyl)3⁺", "spin": "doublet", "⟨S²⟩_in_ωB97M-V": 0.75, "starts_relaxed": {"by the learned potential": 40, "by DFT": 4}, "in_ωB97X-D3(BJ)": {"parts": [{"part": "Ti", "count": 1, "Hirshfeld_charge_e": 0.51, "Hirshfeld_spin": 0.79}, {"part": "H", "count": 1, "distances_Å": {"Ti–H": 2.8}, "Hirshfeld_charge_e": 0.1, "Hirshfeld_spin": 0.01}, {"part": "vinyl", "count": 2, "distances_Å": {"Ti–C": 1.993}, "Hirshfeld_charge_e": 0.1, "Hirshfeld_spin": 0.01}, {"part": "vinyl", "count": 1, "distances_Å": {"Ti–C": 2.382}, "Hirshfeld_charge_e": 0.2, "Hirshfeld_spin": 0.17}], "angles_degrees": {"C–Ti–C": [109, 113, 123], "C–Ti–H": [23, 91, 122]}, "zero_point_energy_eV": 3.707, "atoms_Å": "Ti 0.000 0.000 0.000; H 1.212 -1.434 -2.078; C -0.691 -0.424 2.162; C -1.453 -0.775 1.122; H 0.359 -0.030 2.023; H -0.918 -0.468 3.233; H -2.471 -1.160 1.223; C 2.017 -1.233 -0.100; C 1.196 -1.780 -1.038; H 2.116 -1.681 0.897; H 2.726 -0.435 -0.362; H 0.587 -2.665 -0.816; C -1.121 0.755 -1.833; C -0.266 1.564 -1.200; H -1.344 -0.288 -1.450; H -1.716 0.935 -2.737; H -0.029 2.579 -1.530"}}, {"species": "TiH(vinyl)3⁻", "spin": "doublet", "⟨S²⟩_in_ωB97M-V": 0.76, "starts_relaxed": {"by the learned potential": 40, "by DFT": 3}, "in_ωB97X-D3(BJ)": {"parts": [{"part": "Ti", "count": 1, "Hirshfeld_charge_e": 0.35, "Hirshfeld_spin": 0.87}, {"part": "H", "count": 1, "distances_Å": {"Ti–H": 1.809}, "Hirshfeld_charge_e": -0.24, "Hirshfeld_spin": 0.01}, {"part": "vinyl", "count": 2, "distances_Å": {"Ti–C": 2.143}, "Hirshfeld_charge_e": -0.38, "Hirshfeld_spin": 0.04}, {"part": "vinyl", "count": 1, "distances_Å": {"Ti–C": 2.154}, "Hirshfeld_charge_e": -0.36, "Hirshfeld_spin": 0.03}], "angles_degrees": {"C–Ti–C": [104, 111], "C–Ti–H": [106, 110, 115]}, "zero_point_energy_eV": 3.432, "atoms_Å": "Ti 0.000 0.000 0.000; H 1.280 -0.591 1.134; C 2.246 1.818 -1.165; C 0.953 1.444 -1.265; H 2.911 1.379 -0.407; H 2.719 2.572 -1.819; H 0.388 1.957 -2.068; C -0.668 -1.637 -2.498; C -0.943 -1.533 -1.182; H -0.017 -0.910 -3.007; H -1.058 -2.441 -3.148; H -1.614 -2.322 -0.789; C -2.921 0.529 1.039; C -1.616 0.870 1.097; H -3.274 -0.276 0.377; H -3.710 1.021 1.634; H -1.394 1.697 1.802"}}], "notes_on_the_results": {"doubts": ["ωB97M-V is 0.52 eV from CCSD(T) for e⁻ + TiH(vinyl)3 → TiH(vinyl)2 + C2H3⁺ + 2 e⁻ (and over 0.35 eV for 4 more thresholds), so the main value is unsure.", "CCSD(T) is unsure, since its triples move it by 0.74 eV for e⁻ + TiH(vinyl)3 → TiH(vinyl)2⁻ (rearranged) + C2H3 (and over 0.6 eV for 1 more threshold).", "The methods disagree on the spin of Ti(vinyl)3⁻: the singlet is lower in B2GP-PLYP-D3(BJ), by up to 0.30 eV. The relaxed Ti(vinyl)3⁻ is taken as the triplet in every method."]}, "run_times": ["ωB97X-D3(BJ) relaxations of a neutral species, with its vibrations, and its single points in four functionals and with spin–orbit coupling, and its ions at that structure, its Hartree–Fock orbitals and its dipole in small fields, in PySCF, 2 runs (16 to 17 atoms): 617 to 1,149 s each on 8 vCPUs (AMD EPYC, Intel Xeon).", "CCSD(T) in a quadruple-zeta basis, in PySCF, 15 runs (12 to 17 atoms): 133 to 5,873 s each on 16 vCPUs (AMD EPYC, Intel Xeon).", "search over the ions' shapes, conformers and spins, with the learned potential OrbMol-v2, 4 runs (5 to 17 atoms): 47 to 179 s each on 4 vCPUs (AMD EPYC).", "ωB97X-D3(BJ) relaxations of a cation, with its vibrations, and its single points in four functionals and with spin–orbit coupling, in PySCF, 2 runs (16 to 17 atoms): 701 to 1,290 s each on 8 vCPUs (AMD EPYC, Intel Xeon).", "ωB97X-D3(BJ) relaxations of an anion, with its vibrations, and its single points in four functionals and with spin–orbit coupling, in PySCF, 2 runs (16 to 17 atoms): 1,190 to 2,104 s each on 8 vCPUs (AMD EPYC).", "CCSD(T) in a quadruple-zeta basis, in PySCF, with no result as it ran out of memory: 2,200 s on 16 vCPUs (Intel Xeon).", "CCSD(T) in a quadruple-zeta basis, in PySCF (17 atoms): 4,231 s on 32 vCPUs (AMD EPYC).", "ωB97X-D3(BJ) relaxations of a neutral species, with its vibrations, and its single points in four functionals and with spin–orbit coupling, and its ions at that structure, its Hartree–Fock orbitals and its dipole in small fields, in PySCF, 3 runs (1 to 12 atoms): 6 to 1,418 s each on 4 vCPUs (AMD EPYC).", "CCSD(T) in a quadruple-zeta basis, in PySCF, 6 runs (1 to 5 atoms): 4 to 20 s each on 4 vCPUs (AMD EPYC).", "ωB97X-D3(BJ) relaxations of a cation, with its vibrations, and its single points in four functionals and with spin–orbit coupling, in PySCF, 3 runs (1 to 12 atoms): 4 to 876 s each on 4 vCPUs (AMD EPYC).", "ωB97X-D3(BJ) relaxations of an anion, with its vibrations, and its single points in four functionals and with spin–orbit coupling, in PySCF, 3 runs (1 to 12 atoms): 4 to 2,263 s each on 4 vCPUs (AMD EPYC).", "search over shapes, conformers and spins, with the learned potential OrbMol-v2 (12 atoms): 49 s on 4 vCPUs (AMD EPYC)."]}